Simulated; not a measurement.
{"formula": "CePd2Si2", "space_group": "I4/mmm", "property": "band gap", "method": {"name": "HSE06, without phonons or spin–orbit coupling", "program": "dft", "known_error": "In our tests HSE06 closed several narrow gaps, of up to 0.3 eV, and an optical one of 0.75 eV. A zero can also be false where the real crystal has a lower symmetry."}, "notes": ["The remaining notes are on the crystal's structure and ground state.", "r²SCAN leaves the 4f electron of trivalent Ce at the Fermi level, which can make an insulator a metal. A partly filled 4f shell has several states in r²SCAN, and a calculation can end in one that is up to 0.1 eV per atom above the lowest.", "r²SCAN can give a metal moments that are too large, or that the real one lacks, and can choose the wrong order."], "caution": "Some of these results are doubtful; see the notes after them.", "values": {"band_gap_eV": 0.0}, "measured": ["Measured: band gap 0 eV (a metal, no gap)."], "structure": {"cell": {"a": 4.232, "c": 9.909}, "sites": [["Ce", "2a", 0, 0, 0], ["Pd", "4d", 0, 0.5, 0.25], ["Si", "4e", 0, 0, 0.3809]], "relaxed_in": "r²SCAN", "starting_structure": "a calculated one from the Materials Project"}, "ground_state": {"method": "r²SCAN", "program": "dft", "energy_above_hull_meV_per_atom": 0, "band_gap_eV": 0.0, "magnetic_order": "antiferromagnetic"}, "notes_on_the_results": {"notes": ["HSE06's state is the lower of two that were found with the d or f orbitals filled differently, by 1 meV per atom.", "The remaining notes are on the crystal's structure and ground state.", "Learned potentials relaxed some other structures of this formula and put them higher, and DFT didn't calculate them, so one may still be lower."]}, "run_times": {"this_property": ["HSE06 single point with band energies, 2 runs (10 atoms, 90 k-points, bands at 10 k-points, spin-polarised): 7.5 to 9.8 min each on 16 vCPUs (AMD EPYC).", "PBEsol+U single point, 2 runs (10 atoms, 3×3×3 k-mesh, spin-polarised): 16 to 17 s each on 4 vCPUs (AMD EPYC).", "PBEsol+U search for the lowest filling of the orbitals (10 atoms, 3×3×3 k-mesh, spin-polarised, light settings): 23 s on 4 vCPUs (AMD EPYC).", "Together these used 4.7 vCPU-hours."]}}